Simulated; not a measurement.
{"formula": "BaSrGeO4", "space_group": "P2_12_12_1", "property": "spin–orbit splittings at the band edges", "method": {"name": "r²SCAN with spin–orbit coupling", "program": "dft", "known_error": "In our tests on 11 semiconductors with no atom heavier than tellurium, r²SCAN's split-off energies were typically 5% under the measured ones (in Carrier and Wei, arXiv:cond-mat/0403409), while its gaps are usually too narrow, and its spin splittings have had only one test against measurement (Sakano et al., arXiv:1205.3005)."}, "notes": ["The bands, and so the gap, were made self-consistent with spin–orbit coupling, with no atom moved.", "Coordinates of k are in the reciprocal axes of the conventional cell.", "The remaining notes are on the crystal's structure and ground state.", "The gap in r²SCAN is typically 20 to 30% too narrow, by our tests."], "structure": {"cell": {"a": 5.917, "b": 7.406, "c": 10.024}, "sites": [["Ba", "4a", 0.0153, 0.0851, 0.419], ["Sr", "4a", 0.018, 0.2475, 0.7995], ["Ge", "4a", 0.0163, 0.5301, 0.4166], ["O", "4a", 0.0049, 0.4154, 0.5713], ["O", "4a", 0.0954, 0.7538, 0.4447], ["O", "4a", 0.2385, 0.4377, 0.3217], ["O", "4a", 0.2376, 0.9879, 0.169]], "relaxed_in": "r²SCAN", "starting_structure": "a guess, made by putting other elements into another crystal's structure, and relaxing or resizing it with learned potentials"}, "values": {"r²SCAN_gap_without_the_coupling_eV": 4.84, "r²SCAN_gap_with_the_coupling_eV": 4.84, "valence_top_at": "near k = (0.12, 0, 0.04)", "conduction_bottom_at": "Γ", "valence_spin_splitting_meV": 4, "conduction_spin_splitting_meV": 0, "conduction_spin_splitting_coefficient_α_eV_Å": "under 0.05"}, "ground_state": {"method": "r²SCAN", "program": "dft", "energy_above_hull_meV_per_atom": 0, "magnetic_order": "none"}, "notes_on_the_results": {"notes": ["Without the coupling, neither edge is a threefold level that lies clear of the other bands, so no split-off energy is given.", "Spins at the valence edge: the band's two branches lie 4.1 meV apart. The edge lies 0.135 Å⁻¹ from Γ, where time reversal makes them meet, and 15 meV higher than the band there. That is more than the splitting, so the edge has been moved by something else, and no linear coefficient describes it.", "Spins at the conduction edge: the band's two branches lie within 1 meV of each other. Near Γ they have no splitting that is linear in k, or one with a coefficient under 0.05 eV Å."]}, "run_times": {"this_property": ["r²SCAN+SOC single point with band energies (28 atoms, 24 k-points, with a search for the band edges over many further k-points): 5.1 min on 16 vCPUs (AMD EPYC)."]}}